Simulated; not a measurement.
{"formula": "Zr2Ga2Al", "space_group": "Fdd2", "property": "Bader charges", "method": {"name": "r²SCAN, with Bader's analysis of the density", "program": "our DFT code", "known_error": "In our tests on over 100 crystals, our DFT code's and VASP's mean charges of an element differed by 0.01 e in the median, and by about 0.3 e at most, in perchlorates, where our DFT code's match a calculation with all the electrons."}, "notes": ["A Bader charge is not an oxidation state: in a salt it's usually smaller, and in an alloy it also counts how the atoms share the space.", "Our own script averages the atoms' charges, and gives any maximum of the density on a bond between two like atoms of a non-metal or metalloid to those atoms.", "Electrons between the atoms, as in an electride, count as an atom's unless the density has a maximum there."], "caution": "The crystal's structure or ground state is in some doubt; see the notes after the results.", "structure": {"cell": {"a": 9.443, "b": 14.067, "c": 5.445}, "sites": [["Zr", "16b", 0.0753, 0.1985, 0], ["Ga", "16b", 0.0711, 0.1202, 0.5124], ["Al", "8a", 0, 0, 0.1665]], "relaxed_in": "r²SCAN", "starting_structure": "a calculated one, made by putting other elements into a structure from the Materials Project or the Crystallography Open Database and relaxing it with the learned potential PET-OMat"}, "values": {"mean_charges_e": {"Zr": 1.24, "Ga": -1.45, "Al": 0.42}, "mean_basin_volumes_Å3": {"Zr": 16.3, "Ga": 21.7, "Al": 14.3}}, "ground_state": {"method": "r²SCAN", "program": "our DFT code", "energy_above_hull_meV_per_atom": 0, "magnetic_order": "none"}, "notes_on_the_results": {"notes": ["The remaining notes are on the crystal's structure and ground state.", "Learned potentials relaxed some other structures of this formula and put them higher, and DFT didn't calculate them, so one may still be lower."]}, "run_times": {"this_property": ["Our DFT code, r²SCAN single point with Bader charges (10 atoms, 480 k-points): 44 s on 4 vCPUs (AMD EPYC)."]}}